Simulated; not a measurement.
{"formula": "Ni5Pt7", "space_group": "C2", "property": "Bader charges", "method": {"name": "r²SCAN, with Bader's analysis of the density", "program": "our DFT code", "known_error": "In our tests on over 100 crystals, our DFT code's and VASP's mean charges of an element differed by 0.01 e in the median, and by about 0.3 e at most, in perchlorates, where our DFT code's match a calculation with all the electrons."}, "notes": ["Sites are numbered by element in the order of the structure's list, and are given only where an element's atoms differ by 0.05 e or more.", "A Bader charge is not an oxidation state: in a salt it's usually smaller, and in an alloy it also counts how the atoms share the space.", "Our own script averages the atoms' charges, and gives any maximum of the density on a bond between two like atoms of a non-metal or metalloid to those atoms.", "Electrons between the atoms, as in an electride, count as an atom's unless the density has a maximum there.", "The values leave out spin–orbit coupling.", "The remaining notes are on the crystal's structure and ground state.", "r²SCAN can give a metal moments that are too large, or that the real one lacks, and can choose the wrong order."], "values": {"mean_charges_e": {"Ni": 0.42, "Pt": -0.3}, "charges_of_unlike_sites_e": {"Pt1": -0.22, "Pt2": -0.32, "Pt3": -0.23, "Pt4": -0.36, "Pt5": -0.3}, "mean_basin_volumes_Å3": {"Ni": 10.3, "Pt": 16.0}}, "structure": {"cell": {"a": 13.147, "b": 5.341, "c": 4.657, "beta": 90.52}, "sites": [["Ni", "2a", 0, 0, 0], ["Ni", "4c", 0.1665, 0.0069, 0.3335], ["Ni", "4c", 0.1684, 0.2541, 0.8335], ["Pt", "2a", 0, 0.4901, 0], ["Pt", "2b", 0, 0.241, 0.5], ["Pt", "2b", 0, 0.7555, 0.5], ["Pt", "4c", 0.1687, 0.7634, 0.847], ["Pt", "4c", 0.1712, 0.5027, 0.3423]], "relaxed_in": "r²SCAN", "starting_structure": "a calculated one from the Alexandria database"}, "ground_state": {"method": "r²SCAN", "program": "our DFT code", "energy_above_hull_meV_per_atom": 48, "magnetic_order": "ferromagnetic"}, "run_times": {"this_property": ["Our DFT code, r²SCAN single point with Bader charges (12 atoms, 540 k-points, spin-polarised): 3.7 min on 16 vCPUs (AMD EPYC)."]}}